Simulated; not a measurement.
{"formula": "BaCaAuSi3", "space_group": "Fmmm", "property": "optical response and colour of a metal", "method": {"name": "r²SCAN", "program": "dft", "known_error": "In our tests on 21 metals, its reflectance near 633 nm missed the measured one by 4 percentage points in the median, but by 19 to 28 in copper, TiN and AuAl₂, and in an earlier test by 38 in VN."}, "notes": ["The spectrum is that of independent particles, without local fields or spin–orbit coupling. The free electrons' damping isn't calculated, but taken as 0.1 eV. The transitions between bands are smeared by 0.1 eV, and their lifetimes, which would smooth peaks and dips, are left out.", "A reflectance is a flat surface's at normal incidence, and the colour is that of its mirror reflection in daylight. They and ε are means over polarisations. The film is free-standing and has that mean ε, and the sunlight is AM1.5G. The sphere is far smaller than the wavelength, and a value for a range is a mean over photon energy.", "The lowest plasmon is taken as the first energy at which ε₁ rises through zero with an ε₂ under 2, or under 5 if that zero is sharp. The strongest peak of energy loss can lie far higher. Over 8 eV ε₁ often grazes zero, so the plasmon can be many eV wide, and another zero could have counted. Its energy hasn't been tested against measurement."], "values": {"unscreened_plasma_energy_of_free_electrons_eV": 1.62, "least_unscreened_plasma_energy_over_polarisations_eV": 1.13, "polarisation_of_plasmon_and_onset": "along a", "lowest_plasmon_eV": 12.08, "interband_onset_eV": null, "reflectance_percent": {"450 nm": 43, "550 nm": 44, "633 nm": 41, "650 nm": 40}, "permittivity_at_633_nm": {"ε1": 13, "ε2": 16}, "interband_ε2": {"0.5 eV": 9.1, "0.75 eV": 15, "1 eV": 23, "1.25 eV": 10, "1.5 eV": 11, "2 eV": 16, "3 eV": 13, "5 eV": 6.7}, "colour_CIELAB": {"L*": 72, "a*": -3, "b*": 0, "C*": 3}, "sunlight_absorbed_by_an_opaque_piece_percent": 57, "daylight_through_a_10_nm_film_percent": 25, "width_of_hyperbolic_range_eV": 0.0, "absorption_of_a_small_sphere_in_water_um2_per_um3": {"400 to 700 nm": 11, "700 to 1350 nm": 5.8}, "mean_interband_ε2_from_800_to_2500_nm": 14}, "structure": {"cell": {"a": 8.377, "b": 9.414, "c": 14.588}, "sites": [["Ba", "8f", 0.25, 0.25, 0.25], ["Ca", "8h", 0, 0.2451, 0], ["Au", "8i", 0, 0, 0.3395], ["Si", "8i", 0, 0, 0.1607], ["Si", "16n", 0.2449, 0, 0.0794]], "relaxed_in": "r²SCAN", "starting_structure": "a calculated one from the Open Quantum Materials Database"}, "ground_state": {"method": "r²SCAN", "program": "dft", "energy_above_hull_meV_per_atom": 47, "magnetic_order": "none"}, "notes_on_the_results": {"notes": ["The free electrons' plasma energy is 1.62 eV (2.2 along a, 1.3 along b and 1.1 along c). The plasmon is given for light polarised along a, where the crystal conducts best. That polarisation's ε₁ first rises through zero at 0.45 eV, but with an ε₂ of 15 that is too damped to count as a plasmon. The lowest zero that is sharp, or has little loss, is the plasmon at 12.08 eV.", "Up to 8 eV, the mean ε₂ of the transitions between bands has local peaks of 24 at 1.0 eV, 18 at 2.3 eV and 15 at 3.4 eV. For light polarised along a, the ε₂ of the transitions between bands is already over 1 at 0.3 eV, the lowest energy that is looked at, so no onset is given. A clear window, in which it stays under 1 just above the plasmon, is looked for only where the plasmon lies under 5 eV.", "At 633 nm, by axis, ε is 15 + 23i along a, 5.6 + 3.6i along b and 19 + 22i along c. Depending on the polarisation, it reflects 51% along a, 21% along b and 51% along c, a contrast of 29 points by the unrounded values.", "The absorption of a small sphere of it in water has no strong, clear peak between 0.5 and 5 eV, but rises to 76 μm² per μm³ by 5 eV. The sphere's plasmon needs ε₁ near −3.5 and a small ε₂.", "From 3.32 eV to 5.91 eV, ε₁ is negative for one polarisation and positive for another, and that is the widest of several such stretches. But to count as hyperbolic it has to be larger in size than ε₂ in both, and no such range is 0.05 eV wide. Within that stretch it comes nearest at 4.00 eV, where ε is −3.5 + 10i along a, 5.5 + 9.4i along b and −5.3 + 10i along c."]}, "run_times": {"this_property": ["r²SCAN single point with independent-particle optics (12 atoms, 243 k-points, 153 bands, k·p interpolation between the k-points): 1.9 min on 4 vCPUs (Intel Xeon)."]}}